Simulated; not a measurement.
{"formula": "K3Ac3HfS8", "space_group": "R-3m", "property": "Bader charges", "method": {"name": "r²SCAN+rVV10, with Bader's analysis of the density", "program": "our DFT code", "known_error": "In our tests on over 100 crystals, our DFT code's and VASP's mean charges of an element differed by 0.01 e in the median, and by about 0.3 e at most, in perchlorates, where our DFT code's match a calculation with all the electrons."}, "notes": ["Sites are numbered by element in the order of the structure's list, and are given only where an element's atoms differ by 0.05 e or more.", "A Bader charge is not an oxidation state: in a salt it's usually smaller, and in an alloy it also counts how the atoms share the space.", "Our own script averages the atoms' charges, and gives any maximum of the density on a bond between two like atoms of a non-metal or metalloid to those atoms.", "The values leave out spin–orbit coupling.", "The remaining notes are on the crystal's structure and ground state.", "The gap in r²SCAN+rVV10 is typically 20 to 30% too narrow, by our tests."], "structure": {"cell": {"a": 8.521, "c": 22.055}, "sites": [["K", "9d", 0.5, 0, 0.5], ["Ac", "9e", 0.5, 0, 0], ["Hf", "3a", 0, 0, 0], ["S", "6c", 0, 0, 0.2594], ["S", "18h", 0.1463, 0.8537, 0.0658]], "relaxed_in": "r²SCAN+rVV10", "starting_structure": "a calculated one from the Alexandria database"}, "values": {"mean_charges_e": {"K": 0.82, "Ac": 2.06, "Hf": 2.29, "S": -1.37}, "charges_of_unlike_sites_e": {"S1": -1.42, "S2": -1.35}, "mean_basin_volumes_Å3": {"K": 21.7, "Ac": 25.4, "Hf": 12.8, "S": 35.8}}, "ground_state": {"method": "r²SCAN+rVV10", "program": "our DFT code", "energy_above_hull_meV_per_atom": 55, "magnetic_order": "none"}, "notes_on_the_results": {"notes": ["The basins leave out 5% of the cell, where the density is under 0.001 electrons per bohr³."]}, "run_times": {"this_property": ["Our DFT code, r²SCAN+rVV10 single point with Bader charges (15 atoms, 108 k-points): 64 s on 4 vCPUs (Intel Xeon)."]}}